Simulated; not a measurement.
{"formula": "GaVO4", "space_group": "I-4", "property": "Seebeck coefficient against doping and temperature", "of": {"carriers": "holes"}, "method": {"name": "Boltzmann equation at a constant relaxation time, on r²SCAN's bands with spin–orbit coupling", "program": "The DFT code and BoltzTraP2 26.3.1", "known_error": "In our only tests with gaps over 1 eV in r²SCAN, on three oxides and TiCoSb, whose gaps reach 2.2 eV, it fell short of all 14 measured coefficients, typically by a third."}, "notes": ["BoltzTraP2 interpolated the bands from 89 k-points that symmetry leaves distinct, and misses further points near the edges by about 1 meV.", "Each mass is that of one parabolic band with as many holes and the same conductivity or Seebeck coefficient.", "The values without an axis are for grains of all orientations side by side.", "While one sign of carrier conducts, the coefficient depends on how the relaxation time changes with energy, and not on its length. The second set of values has scattering in proportion to the density of states, which in doped crystals missed measurements by more, nearly always falling short, and sometimes had the wrong sign.", "Doping only moves the Fermi level in the static crystal's bands, which is crude at 10²¹ per cm³. Phonon drag and polarons are left out, and whether the crystal can be so doped or so heated isn't calculated.", "The remaining notes are on the crystal's structure and ground state.", "In our tests on thirteen oxides of pentavalent V, the gap in r²SCAN was from 13% narrower than the measured one to 30% wider, and more often wider."], "caution": "Some of these results are doubtful; see the notes after them.", "structure": {"cell": {"a": 5.391, "c": 8.034}, "sites": [["Ga", "2a", 0, 0, 0], ["V", "2c", 0, 0.5, 0.25], ["O", "8g", 0.0981, 0.2597, 0.1292]], "relaxed_in": "r²SCAN", "starting_structure": "a calculated one, made by putting other elements into a structure from the Materials Project or the Crystallography Open Database and relaxing it with the learned potential PET-OMat"}, "values": {"net_doping_per_cm3": [1e+18, 1e+19, 1e+20, 1e+21], "seebeck_coefficient_microvolt_per_K": {"300 K": [850, 652, 453, 256], "600 K": [890, 692, 494, 294], "900 K": [906, 707, 509, 309]}, "seebeck_coefficient_with_scattering_by_density_of_states_microvolt_per_K": {"300 K": [815, 617, 420, 231], "600 K": [886, 688, 489, 292], "900 K": [911, 712, 514, 315]}, "seebeck_coefficient_by_axis_microvolt_per_K": {"a": {"300 K": [857, 658, 460, 262], "600 K": [893, 695, 496, 297], "900 K": [905, 707, 508, 308]}, "c": {"300 K": [831, 633, 435, 238], "600 K": [882, 683, 485, 286], "900 K": [907, 709, 510, 311]}}, "conductivity_over_relaxation_time_1e18_per_ohm_m_s": {"300 K": [0.003, 0.03, 0.3, 2.9], "600 K": [0.0024, 0.024, 0.24, 2.4], "900 K": [0.002, 0.02, 0.2, 1.9]}, "conductivity_over_relaxation_time_by_axis_1e18_per_ohm_m_s": {"a": {"300 K": [0.0032, 0.032, 0.32, 3.2], "600 K": [0.0028, 0.028, 0.28, 2.7], "900 K": [0.0023, 0.023, 0.23, 2.2]}, "c": {"300 K": [0.0024, 0.024, 0.24, 2.3], "600 K": [0.0018, 0.018, 0.18, 1.7], "900 K": [0.0014, 0.014, 0.14, 1.4]}}, "fermi_level_below_the_valence_band_top_eV": {"300 K": [-0.19, -0.13, -0.07, -0.01], "600 K": [-0.44, -0.32, -0.2, -0.07], "900 K": [-0.69, -0.51, -0.34, -0.15]}, "conductivity_mass_in_electron_masses": {"300 K": [9.5, 9.5, 9.5, 9.6], "600 K": [12, 12, 12, 12], "900 K": [14, 14, 14, 14]}, "seebeck_mass_in_electron_masses": {"300 K": [16, 16, 16, 15], "600 K": [11, 11, 11, 10], "900 K": [8.1, 8.1, 8.1, 7.8]}, "highest_power_factor_over_relaxation_time_1e10_W_per_m_K2_s": {"300 K": 19, "600 K": 21, "900 K": 19}, "doping_at_that_power_factor_per_cm3": {"300 K": 1e+21, "600 K": 1e+21, "900 K": 1e+21}, "seebeck_coefficient_at_that_power_factor_microvolt_per_K": {"300 K": 256, "600 K": 294, "900 K": 309}, "gap_of_these_bands_eV": 3.78}, "ground_state": {"method": "r²SCAN", "program": "dft", "energy_above_hull_meV_per_atom": 37, "magnetic_order": "none"}, "notes_on_the_results": {"notes": ["The holes are so heavy that they may hop rather than move in bands, which the calculation assumes.", "The bands have a gap of 3.78 eV, against a gap of 3.78 eV without spin–orbit coupling.", "Within 0.3 eV of their top, the valence bands have maxima at Γ (one valley, shared by 2 bands).", "The highest power factor is sought among the dopings of 10¹⁷ to 10²¹ per cm³ that give the coefficient the carriers' own sign, and leave the Fermi level within 0.5 eV of the gap. At 300, 600 and 900 K it is still rising at one of those limits.", "The remaining notes are on the crystal's structure and ground state.", "The crystal lies 37 meV per atom above another structure of this formula, one built by analogy with a form of InVO₄, in space group Cmcm."]}, "run_times": {"this_property": ["r²SCAN+SOC single point with band energies, 2 runs (6 atoms, 75 k-points): 6 s (bands at 48 k-points) and 10 s (bands at 81 k-points) on 16 vCPUs (AMD EPYC).", "BoltzTraP2, band interpolation and Boltzmann transport (6 atoms, 16 bands, 89 irreducible k-points): 12 s on 4 vCPUs (AMD EPYC).", "BoltzTraP2, band interpolation and search for valleys (6 atoms, 16 bands, 89 irreducible k-points): 3 s on 4 vCPUs (AMD EPYC).", "Together these used 5.3 vCPU-minutes."]}}